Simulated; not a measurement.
{"fragment": "CH2C(O)CCHCHC", "formula": "C6H4O", "face": "Pt(111)", "about": "Part of a network of reactions for the thermal atomic layer deposition of Pt on itself. The slab was cut from the crystal at rev-vdW-DF2's lattice (a = 3.954 Å), and is 6.8 Å thick, with its lowest 50% of atoms held. In rev-vdW-DF2's tests of this slab with Cl, CO and an adatom, a finer k-mesh than the energies' moved an energy of adsorption by up to 0.02 eV (1.5%), a wider cell (where the site was the same) by 0.03 eV (1.7%), and more held layers by 0.04 eV (2.7%), where the percentages are of those energies' mean size.", "method": "Plane-wave PAW DFT. rev-vdW-DF2 made the structures and vibrations, from starts that learned potentials proposed, and r²SCAN+rVV10, optB88-vdW and RPBE are single points on those structures. optB88-vdW is close kin to rev-vdW-DF2, so their agreement shows little, and RPBE has no dispersion, so it binds large fragments too weakly. A star marks what is adsorbed. Each fragment is alone in its cell on a clean face, where a film that grows is crowded and rough. Energies are electronic, with no zero-point energy unless they say so. The slab is Pt76, with its lowest 38 atoms held, in a cell of 1.29 nm² by 25 Å, with a dipole correction. Its k-mesh is 2×2 shifted for structures and 3×3 shifted for energies, which are extrapolated from a Gaussian smearing of 0.2 eV. Each energy had a search for lower electronic states. rev-vdW-DF2's also tested for a magnet, and the other methods have spin only where it found one. Free molecules and solids were relaxed in rev-vdW-DF2 too, in cells and meshes of their own, and each method has one cutoff for them and the slab. Atoms count as bonded within 1.22 times the sum of their covalent radii plus 0.1 Å, and hollows of different stacking aren't told apart. Wavenumbers are with the slab held still, so by the reduced mass the stretch of a bond to one of its atoms is too low, by up to about half where that atom is much the lighter.", "search": "The learned potential PET-MAD relaxed 112 starts, which were made by docking it at random sites. It then tried 96 changes to the lowest. Another learned potential relaxed 144 more starts. DFT relaxed 5 of the proposed structures.", "known_errors": ["Against 9 binding energies of H, O and small molecules on Ru, Rh and Ir, derived from measurements, the mean absolute error was 0.33 eV (29% of the mean size) in rev-vdW-DF2, 0.49 (43%) in r²SCAN+rVV10, 0.33 (29%) in optB88-vdW and 0.29 (25%) in RPBE. In rev-vdW-DF2, all of them were too strong. RPBE's error is mostly that of NH₃ and two alkanes, which it binds too weakly or not at all. In rev-vdW-DF2, 7 differences between them of over 0.2 eV (0.61 on average) were 25% off, and 100% had the right sign. So rev-vdW-DF2 missed our pass mark (0.2 eV and 25%, with differences under 50% off and 85% right in sign). Trends between faces are barely tested. No measured case had a halogen, a precursor or a large ligand, or was on Mo or a compound.", "A random 75 early fragments were searched again, about three times as hard and from another seed. In rev-vdW-DF2 that found a state over 0.1 eV lower (3% of a mean formation energy) in 6 of them, by at most 0.8 eV. The larger ones among them had had about 50 to 65 starts on PET-MAD, where later ones have 112."], "first_starts_that_became_something_else_on_PET-MAD": {"CH2CCCHCHC* + O*": 3, "cyclo[C(C(CH2)(O))CCHCH]*": 3, "CH2C(O)CCHCCH*": 2, "cyclo[C(CHCHC)C(O)CH2]*": 2, "others": 3}, "formation_energy_eV": {"reaction": "6 CH4(g) + H2O(g) → CH2C(O)CCHCHC* + 11 H2(g)", "rev-vdW-DF2": 6.85, "r²SCAN+rVV10": 7.29, "optB88-vdW": 6.96, "RPBE": 9.23, "range": "2.38 eV, 31% of their mean size (0.44 eV without RPBE)", "signs": "agree"}, "in_rev-vdW-DF2": {"bonded": "C to 3 Pt; C to 1 Pt (×3); C to 2 Pt", "bonds_to_the_slab_Å": {"C1–Pt(s)": [1.94, 1.99, 2.16], "C2–Pt(s)": [2.22], "C4–Pt(s)": [2.31], "C6–Pt(s)": [2.03, 2.15], "C8–Pt(s)": [2.07]}, "own_bonds_Å": {"C1–C2": 1.43, "C2–C4": 1.43, "C4–C6": 1.47, "C6–C7": 1.51, "C7–C8": 1.5, "C7–O11": 1.22}, "bader_charge_e": -0.29, "bader_charges_e": {"C1": -0.23, "C2": -0.02, "C4": -0.04, "C6": -0.15, "C7": 0.98, "C8": -0.08, "O11": -1.07}, "work_function_eV": {"clean": 5.95, "with_it": 5.7}, "d_band_centre_of_the_bonded_atoms_when_clean_eV": -2.18, "largest_move_of_a_slab_atom_Å": 0.3, "wavenumbers_cm-1": "47 125 161 233 298 326 330 348 427 449 494 531 583 641 707 722 817 885 943 982 1036 1092 1131 1157 1225 1349 1363 1375 1635 2932 3012 3029 3044", "poses_and_their_eV_above_it_on_the_structures_mesh": [["C to 3 Pt; C to 1 Pt (×3); C to 2 Pt", 0.0], ["C to 3 Pt; C to 1 Pt (×3)", 0.01], ["C to 3 Pt; C to 1 Pt (×2); C to 2 Pt", 0.06], ["C to 3 Pt; C to 1 Pt (×3); O to 1 Pt", 0.13], ["C to 3 Pt; C to 1 Pt (×3); O to 1 Pt", 0.35]], "structure_Å": "C1 0.00 0.00 1.11; C2 -0.26 -1.00 2.10; H3 0.59 -1.34 2.71; C4 -1.43 -1.81 2.17; H5 -1.33 -2.66 2.85; C6 -2.80 -1.66 1.64; C7 -3.88 -2.10 2.60; C8 -5.32 -1.98 2.17; H9 -5.70 -0.99 2.47; H10 -5.92 -2.75 2.67; O11 -3.59 -2.52 3.71; Pt(s) -0.50 -1.81 0.05; Pt(s) -1.00 1.31 0.10; Pt(s) 1.71 0.19 0.11; Pt(s) -2.91 -3.21 0.15; Pt(s) -3.23 -0.40 0.12; Pt(s) -5.49 -2.10 0.12"}, "run_times": ["a search for a fragment's poses with the learned potential PET-MAD (87 atoms): 625 s on 16 vCPUs (Intel Xeon).", "relaxations with a learned potential, and not DFT (87 atoms): 30 s on one shared H100.", "rev-vdW-DF2 relaxation of a slab, 6 runs (76 to 87 atoms): 85 to 263 s each on 16 vCPUs (AMD EPYC, Intel Xeon).", "rev-vdW-DF2 single point on a slab, with a search for lower electronic states, 4 runs (76 to 87 atoms): 26 to 1,663 s each on 16 vCPUs (AMD EPYC, Intel Xeon).", "r²SCAN+rVV10 single point on a slab, with a search for lower electronic states, 2 runs (76 to 87 atoms): 201 to 543 s each on 16 vCPUs (AMD EPYC, Intel Xeon).", "optB88-vdW single point on a slab, with a search for lower electronic states, 2 runs (76 to 87 atoms): 106 to 192 s each on 16 vCPUs (AMD EPYC, Intel Xeon).", "RPBE single point on a slab, with a search for lower electronic states, 2 runs (76 to 87 atoms): 88 to 96 s each on 16 vCPUs (Intel Xeon).", "rev-vdW-DF2 force constants of an adsorbate by finite differences in the DFT code, 2 runs (87 atoms): 1,116 to 1,193 s each on 16 vCPUs (AMD EPYC, Intel Xeon)."]}